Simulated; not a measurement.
{"formula": "RbInHfCl6", "space_group": "P-31c", "property": "relaxed structure and formation energy", "method": {"name": "r²SCAN+rVV10", "program": "dft"}, "notes": ["A learned potential took the relaxation's first steps, and DFT finished it. No distortion of lower symmetry was looked for, except any that an order of spins or orbitals brings, so the crystal may be unstable against one.", "The values with spin–orbit coupling rest on a further run, with no atom moved. All the others leave it out.", "The hull is built from a list of measured and predicted phases of these elements, in the same method. Most of those were relaxed by a learned potential and then loosely by DFT, which in a few left the potential's cell as it was.", "In our tests the cohesive energies of 22 transition metals missed by 0.4 eV per atom on average, and a compound carries its elements' errors in proportion.", "The formation energy is relative to bcc Rb, fcc In, hcp Hf and Cl₂ molecules.", "Our list of phases has no other structure of this formula, so none was compared.", "The gap of a halide in r²SCAN+rVV10 is typically 25 to 35% too narrow, by our tests."], "structure": {"cell": {"a": 7.769, "c": 10.79}, "sites": [["Rb", "2c", "1/3", "2/3", 0.25], ["In", "2b", 0, 0, 0], ["Hf", "2d", "2/3", "1/3", 0.25], ["Cl", "12i", 0.0786, 0.4038, 0.6195]], "relaxed_in": "r²SCAN+rVV10", "before_relaxation": {"source": "a calculated one from the Alexandria database", "space_group": "P-31c", "cell": {"a": 7.799, "c": 11.865}, "sites": [["Rb", "2c", "1/3", "2/3", 0.25], ["In", "2b", 0, 0, 0], ["Hf", "2d", "2/3", "1/3", 0.25], ["Cl", "12i", 0.0789, 0.4045, 0.6297]]}}, "values": {"formation_energy_eV_per_atom": -1.964, "energy_above_hull_meV_per_atom": 71, "cohesive_energy_eV_per_atom": 3.97, "band_gap_eV": 2.99, "gap_is_direct": true, "least_direct_gap_eV": 2.99, "density_g_per_cm3": 3.48, "volume_Å3_per_atom": 31.33, "magnetic_order": "none", "formation_energy_with_spin_orbit_eV_per_atom": -1.961, "band_gap_with_spin_orbit_eV": 2.96, "least_direct_gap_with_spin_orbit_eV": 2.96, "dimensions_of_bonding": 3, "is_polar": false, "nearest_neighbours_Å": {"Hf–Cl": 2.46, "In–Cl": 3.16, "Rb–Cl": 3.28}, "neighbours": {"Rb": "6 Cl at 3.28 Å", "In": "6 Cl at 3.16 Å", "Hf": "6 Cl at 2.46 Å [HfCl₆ octahedron]", "Cl": "1 Hf at 2.46 Å, 1 In at 3.16 Å and 1 Rb at 3.28 Å"}, "lowest_mixture_of_other_formulas": [{"formula": "In2HfCl6", "space_group": "P2_1/c", "share_of_atoms": 0.5, "formation_energy_eV_per_atom": -1.709, "structure_is_from": "OQMD"}, {"formula": "Rb2HfCl6", "space_group": "Fm-3m", "share_of_atoms": 0.5, "formation_energy_eV_per_atom": -2.362, "structure_is_by_analogy": true}], "energy_above_that_mixture_meV_per_atom": 71}, "notes_on_the_results": {"notes": ["Through its 6 Cl, In shares corners with 6 Hf. Through its 6 Cl, Hf shares corners with 6 In. That count leaves out Rb.", "No moments survive from a start with parallel spins.", "The band gap is direct, at Γ."], "on_the_method": {"known_error": "On compounds with a large volume per atom in our tests, it missed measured formation enthalpies by 0.06 eV per atom and volumes by 1.7% on average. Its competing phases and elements may have used any of our builds. Put on one zero, their energies agreed within 0.13 meV per atom in nine of ten, but about one magnetic run in fifty ended in another state."}}, "run_times": {"relaxation_and_ground_state": ["The learned potential PET-MAD, first guess at the structure, which DFT may not use (18 atoms): 8 s on 4 vCPUs (AMD EPYC).", "r²SCAN+rVV10 single point, 2 runs (18 atoms, 18 k-points): 9 s and 19 s (spin-polarised) on 4 vCPUs (Intel Xeon).", "r²SCAN+rVV10 relaxation, 2 runs (18 atoms): 10 s (81 k-points, 2 steps) and 12 s (18 k-points, 7 steps) on 16 vCPUs (Intel Xeon).", "r²SCAN+rVV10 single point with band energies (18 atoms, 3×3×3 k-mesh, bands at 33 k-points): 11 s on 16 vCPUs (Intel Xeon).", "r²SCAN+rVV10 single point with band energies (18 atoms, 3×3×3 k-mesh, bands at 4 k-points): 30 s on 4 vCPUs (Intel Xeon).", "r²SCAN+rVV10+SOC single point with band energies (18 atoms, 18 k-points, bands at 7 k-points): 14 s on 16 vCPUs (Intel Xeon).", "Together these used 17 vCPU-minutes."]}}